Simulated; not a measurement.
{"formula": "In4AsP3", "space_group": "Amm2", "property": "point defect", "of": {"defect": "P vacancy", "site": ["P", "4d", 0, 0.2493, 0.6208]}, "method": {"name": "r²SCAN+rVV10 supercell at one k-point, searched from several starting structures in PBEsol, corrected for its size, and set against HSE06's band edges", "program": "VASP 6.6.1, with our DFT code for the band edges and the permittivity, and pydefect 0.10.1 for the correction", "known_error": "Seven anion vacancies' levels were 0.6 eV from measured ones on average; formation energies were 0.5 eV off for Schottky and Frenkel pairs, nearly all in halides, and a like calculation of neutral oxygen vacancies was 0.8 eV off."}, "notes": ["Charges from +3 to −3 were calculated, in a supercell of 48 atoms whose images lie 11.1 Å apart. There, at one mean-value k-point, away from Γ, VASP relaxed 22 defect structures with PBEsol, and then, with r²SCAN+rVV10, the best at each charge that the defect held. A relaxation stops, often at its first step in the second functional, once it is predicted to gain under 4 meV more in the first or 8 meV in the second, and that gain is counted. One that runs out of steps may have up to 50 meV left. The size correction (after Kumagai and Oba) uses a static permittivity of 13.1 to 13.2 by axis. Of two sites it is on the one that is lowest at a charge of +3, by 0.27 eV in PBEsol. Its other charges were started only there, and on another site its levels may differ."], "caution": "The crystal's structure or ground state is in some doubt; see the notes after the results.", "values": {"host_band_gap_eV": 1.1, "stable_charges": [1, -1], "further_charges_may_be_stable": true, "transition_levels": [{"charges": "+1/-1", "above_valence_band_eV": 0.78, "below_conduction_band_eV": 0.32}], "formation_energy_with_fermi_level_at_valence_band_top_eV": {"+3": 1.39, "+2": 1.53, "+1": 1.2, "0": 2.07, "-1": 2.75, "-2": 4.34, "-3": 5.93}, "formation_energy_with_fermi_level_in_mid_gap_eV": 1.75, "growth_for_these_energies": {"favours_the_defect": "most", "chemical_potentials_from_elements_at_0_K_eV": {"P": -0.7}, "in_equilibrium_with": ["elemental In", "solid InAs from the Materials Project"]}, "opposite_growth": {"chemical_potentials_from_elements_at_0_K_eV": {"P": 0.0}, "in_equilibrium_with": ["elemental P"], "adds_to_formation_energy_eV": 0.71}, "capture_of_a_carrier": {"charge_before": -1, "captures": "hole", "zero_phonon_line_eV": 0.69, "relaxation_energy_eV": 0.22, "mean_phonon_energy_meV": 14, "huang_rhys_factor": 15.9, "classical_barrier_to_nonradiative_capture_eV": 0.26, "emission_peak_if_radiative_eV": 0.47, "emission_width_at_300_K_eV": 0.25}}, "structure": {"cell": {"a": 4.195, "b": 8.392, "c": 11.87}, "sites": [["In", "2a", 0, 0, 0], ["In", "2a", 0, 0, 0.4955], ["In", "4e", 0.5, 0.2456, 0.2438], ["As", "2b", 0.5, 0, 0.8704], ["P", "2b", 0.5, 0, 0.371], ["P", "4d", 0, 0.2493, 0.6208]], "relaxed_in": "r²SCAN+rVV10", "starting_structure": "a calculated one from the Materials Project"}, "ground_state": {"method": "r²SCAN+rVV10", "program": "our DFT code", "energy_above_hull_meV_per_atom": 4, "magnetic_order": "none"}, "notes_on_the_results": {"notes": ["Aligned by the mean electrostatic potential, HSE06's valence-band top lies 0.20 eV below r²SCAN+rVV10's, and its conduction-band bottom 0.13 eV above r²SCAN+rVV10's, whose gap is 0.77 eV with the supercell's settings. Unless it is said below, a deep level stays put while those edges move, so its depth changes by that edge's shift.", "The level (+1/−1) takes more than one electron at once, but there the charge 0 lies 0.09 eV higher, so near that a negative U isn't shown.", "At a charge of +1, its 4 nearest In (at first 2.56 Å away) move by up to 0.4 Å outwards and 0.5 Å inwards. At a charge of −1, its 4 nearest In (at first 2.56 Å away) move about 0.35 Å inwards.", "At a charge of +3 it or the atoms near it can rearrange, but the best such structure that was found misses being stable by 0.19 eV where it comes nearest: its 4 nearest In (at first 2.56 Å away) move about 0.55 Å outwards.", "These energies put the crystal 4 meV per atom above its competing phases of other formulas, which is within the functional's error, so it is taken as level with them, which narrows the chemical potentials' range or fixes them.", "At a charge of −1 the defect can capture a hole from the valence-band top, which frees 0.69 eV. The atoms then move, by 5.5 amu^½ Å in mass-weighted distance, and give 0.22 eV to phonons, so the emission peaks at 0.47 eV. Of that relaxation, 0.02 eV is the correction for the cell's size, mostly for the ions' polarisation beyond it. The motion and its forces are only those within the cell. By the forces that set off that motion, the phonons' mean energy is 14 meV, and so the Huang–Rhys factor is 16. That makes the band 0.13 eV wide at half its height in the cold, and 0.25 eV at 300 K. The two states' parabolas cross 0.26 eV up, which is the classical barrier to capture without light. Any error in HSE06's gap passes into these energies. This capture is at the level (0/−1), 0.69 eV above the valence-band top and 0.41 eV below the conduction-band bottom. That isn't among the levels above, since the state at a charge of 0 misses being stable by 0.09 eV where it comes nearest. In that state, with one unpaired electron, its 4 nearest In (at first 2.56 Å away) move by 0.1 to 0.5 Å inwards. Stiff modes rule the phonons' mean energy, so the Huang–Rhys factor is a lower bound. In our tests in GaN, this method's emission peaks were 0.15 to 0.9 eV too low.", "The remaining notes are on the crystal's structure and ground state.", "At its size, the gap in r²SCAN+rVV10 is typically 20 to 40% too narrow, by our tests, and can be under half the real one."]}, "run_times": {"this_property": ["Our DFT code, r²SCAN single point, 2 runs (8 atoms): 9 s (54 k-points) and 14 s (225 k-points) on 4 vCPUs (AMD EPYC).", "Our DFT code, r²SCAN single point with band energies (8 atoms, 120 k-points, bands at 124 k-points): 11 s on 16 vCPUs (AMD EPYC).", "Our DFT code, r²SCAN single point with band energies, 2 runs (8 atoms, bands at 4 k-points): 7 s (96 k-points) and 10 s (120 k-points) on 4 vCPUs (AMD EPYC).", "Our DFT code, HSE06 single point with band energies (8 atoms, 105 k-points, bands at 1 k-point): 61 s on 16 vCPUs (AMD EPYC).", "Our DFT code, r²SCAN DFPT Γ-point phonons, permittivity and Born charges with their ground state (8 atoms, 225 k-points, further k-points of its own for the field's response): 78 s on 16 vCPUs (AMD EPYC).", "pydefect, finite-size charge corrections, 26 runs: 2 to 3 s each on 4 vCPUs, summing to 57 s.", "Its runs, timed or not, include those on the perfect crystal, and any on an element, but not those behind its hull of competing phases."]}}